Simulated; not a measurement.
{"material": "amorphous Y₂O₃", "defect": "Au in place of Y", "method": "These results are calculated by density functional theory, in the hybrid HSE06 unless a key names another functional. The film is modelled by 6 periodic cells, with no surface, which were chosen from 12 for a low energy and a wide gap. First the learned potential PET-MAD-S 1.6 quenched them from the melt at about 600 K/ps, with springs to keep hot anions from pairing. r²SCAN then aged each by keeping whichever of over 100 local disturbances lowered it, and r²SCAN+rVV10 relaxed it to zero stress. Plain r²SCAN then relaxed its atoms once more. Each site is a random Y atom of a cell. The film only relaxes about the defect, and isn't melted or annealed with it, so an impurity that was there during growth may be bonded otherwise. Our plane-wave PAW DFT code relaxed each charge at fixed volume and spin, first in r²SCAN (500 eV) from distorted starts and from the neighbouring charges' structures, and then in HSE06 (450 eV) from the best of those, at the k-point (¼, ¼, ¼), with Γ too for the band edges. Spin–orbit coupling and zero-point motion are left out. Charged cells have Kumagai and Oba's correction, and vertical levels that of Gake et al., both in our own code, with the film's dielectric constants from perturbation theory in r²SCAN, at Γ in one to three of its cells.", "known_error": "In our tests, mostly on vacancies, H and main-group guests in oxides and nitrides, a site's thermodynamic level in HSE06 moved by 0.05 eV in VASP at the same structures (root mean square), by 0.2 in a cell four times as large, and by 0.2 with 60% more starts, which moved a mean of six sites by 0.1. Most hardly moved, and a few by 1 eV or more. Those starts moved HSE06's vertical levels by 0.4 eV, and formation energies in both HSE06 and r²SCAN by 0.2, apart from two sites in Si₃N₄. Where we compared them, HSE06's gaps of such cells lay from about 1.5 eV under measured ones (SiO₂ and AlN) to about 1 over (Nb₂O₅), so whether a level near an edge is in a real film's gap isn't settled.", "check_against_measurements": "In HSE06, eleven vertical levels in amorphous oxides were 0.9 eV from measured absorption, photoemission and detrapping energies (root mean square), which misses our bar of 0.6, though an absorption also has the attraction that these leave out. The error in a change was 1.2 eV, against 2.1 for predicting none. HSE06's thermodynamic levels in two silicate glasses failed against redox potentials in melts: under 80% of pairs were in order, and changes were worse than predicting none. A melt compensates each charge and these cells don't, and the errors follow the defect's charge, by about 1 eV for each unit.", "definitions": "A level is the Fermi level at which two relaxed charges are equal in energy, whatever barrier lies between them. A vertical level keeps the atoms of its first charge, and has no attraction between electron and hole. Each method's edges are its own highest filled and lowest empty levels of the same cell with nothing added. They can be tail states, and they and the film's own traps can lie on the miscoordinated atoms that a fast quench leaves. U is the level at which a charge gains an electron less that at which it loses one. It is given only at sites where every carrier is on or beside the defect, and the spin on the Au changes in both steps with no bond between anions made or broken, so its mean needn't be the difference of the mean levels. A carrier counts as spread if under about half of it lies in a sphere of 15 atoms' volume. So small a cell can't hold a shallow, hydrogen-like state. A state with no unpaired electron is spin-restricted. Each method has its own state of each charge, which is the lowest that it found, except that one with a spread carrier has to be 0.7 eV lower to count, and one with a carrier trapped elsewhere 0.5 eV. Charges that weren't tried can be lower, as the film itself can trap further carriers. A bond is any contact within 0.45 Å of the covalent radii's sum that no third atom bridges at over 80°. Formation energies have the Fermi level at the method's own valence edge, and exchange atoms with fcc Au and hcp Y. They leave out what the glass itself gained, where undoing the defect shows a gain. If the Au held all the change, its formal valence would be the charge plus 3.", "charges_tried": ["+1", "0", "−1", "−2"], "sites": 6, "levels": [{"charges": "+1/0", "above_valence_edge_in_hse06_ev": {"mean": 0.98, "standard_deviation": 0.17, "sites": 6}, "below_conduction_edge_in_hse06_ev": {"mean": 4.22, "standard_deviation": 0.3, "sites": 6}, "above_valence_edge_by_site_in_hse06_ev": [0.74, 1.02, 0.87, 0.91, 1.17, 1.17], "above_valence_edge_where_all_carriers_are_on_or_beside_the_defect_in_hse06_ev": {"mean": 0.98, "standard_deviation": 0.21, "sites": 3}, "above_valence_edge_in_r2scan_ev": {"mean": 0.39, "standard_deviation": 0.15, "sites": 6}, "notes_on_hse06": ["At 3 of the 6 sites a carrier lies mainly on the film's atoms beyond the defect's first neighbours at charge +1, in a trap that the film has anyway or that the defect made."]}, {"charges": "0/−1", "above_valence_edge_in_hse06_ev": {"mean": 2.63, "standard_deviation": 0.26, "sites": 6}, "below_conduction_edge_in_hse06_ev": {"mean": 2.57, "standard_deviation": 0.17, "sites": 6}, "above_valence_edge_by_site_in_hse06_ev": [2.93, 2.57, 2.78, 2.84, 2.36, 2.31], "above_valence_edge_in_r2scan_ev": {"mean": 1.89, "standard_deviation": 0.23, "sites": 6}}, {"charges": "−1/−2", "above_valence_edge_in_hse06_ev": {"mean": 2.08, "standard_deviation": 0.24, "sites": 6}, "below_conduction_edge_in_hse06_ev": {"mean": 3.12, "standard_deviation": 0.25, "sites": 6}, "above_valence_edge_by_site_in_hse06_ev": [2.23, 1.67, 2.34, 2.14, 2.15, 1.92], "above_valence_edge_in_r2scan_ev": {"mean": 1.37, "standard_deviation": 0.23, "sites": 6}}, {"charges": "0/−2", "above_valence_edge_in_hse06_ev": {"mean": 2.35, "standard_deviation": 0.22, "sites": 6}, "below_conduction_edge_in_hse06_ev": {"mean": 2.84, "standard_deviation": 0.17, "sites": 6}, "above_valence_edge_by_site_in_hse06_ev": [2.58, 2.12, 2.56, 2.49, 2.25, 2.11], "above_valence_edge_in_r2scan_ev": {"mean": 1.63, "standard_deviation": 0.2, "sites": 6}}], "vertical_levels": [{"from_charge": "+1", "to_charge": "0", "above_valence_edge_in_hse06_ev": {"mean": 2.31, "standard_deviation": 0.3, "sites": 3}, "below_conduction_edge_in_hse06_ev": {"mean": 2.94, "standard_deviation": 0.45, "sites": 3}, "above_valence_edge_by_site_in_hse06_ev": [1.96, 2.44, null, null, null, 2.52], "notes_on_hse06": ["At 3 of the 6 sites there is no value, as a carrier lay away from the defect, the orbital nearest the gap wasn't the defect's, the changed state wasn't found on it, or a calculation failed. The mean leaves such sites out."]}, {"from_charge": "0", "to_charge": "+1", "above_valence_edge_in_hse06_ev": {"mean": -0.06, "standard_deviation": 0.23, "sites": 2}, "below_conduction_edge_in_hse06_ev": {"mean": 5.32, "standard_deviation": 0.45, "sites": 2}, "above_valence_edge_by_site_in_hse06_ev": [-0.23, null, null, null, null, 0.1], "notes_on_hse06": ["At 1 of the 6 sites it lies within the valence band.", "At 4 of the 6 sites there is no value, as a carrier lay away from the defect, the orbital nearest the gap wasn't the defect's, the changed state wasn't found on it, or a calculation failed. The mean leaves such sites out."]}, {"from_charge": "0", "to_charge": "−1", "above_valence_edge_in_hse06_ev": {"mean": 4.44, "standard_deviation": 0.25, "sites": 6}, "below_conduction_edge_in_hse06_ev": {"mean": 0.75, "standard_deviation": 0.24, "sites": 6}, "above_valence_edge_by_site_in_hse06_ev": [4.68, 4.37, 4.36, 4.72, 4.49, 4.03]}, {"from_charge": "−1", "to_charge": "0", "above_valence_edge_in_hse06_ev": {"mean": 0.75, "standard_deviation": 0.36, "sites": 6}, "below_conduction_edge_in_hse06_ev": {"mean": 4.45, "standard_deviation": 0.29, "sites": 6}, "above_valence_edge_by_site_in_hse06_ev": [1.06, 0.4, 1.24, 0.45, 0.47, 0.87]}, {"from_charge": "−1", "to_charge": "−2", "above_valence_edge_in_hse06_ev": {"mean": 3.81, "standard_deviation": 0.39, "sites": 6}, "below_conduction_edge_in_hse06_ev": {"mean": 1.39, "standard_deviation": 0.35, "sites": 6}, "above_valence_edge_by_site_in_hse06_ev": [4.07, 3.36, 4.33, 3.42, 3.64, 4.03]}, {"from_charge": "−2", "to_charge": "−1", "above_valence_edge_in_hse06_ev": {"mean": 0.69, "standard_deviation": 0.21, "sites": 5}, "below_conduction_edge_in_hse06_ev": {"mean": 4.51, "standard_deviation": 0.3, "sites": 5}, "above_valence_edge_by_site_in_hse06_ev": [0.65, null, 0.52, 0.97, 0.84, 0.46], "notes_on_hse06": ["At 1 of the 6 sites there is no value, as a carrier lay away from the defect, the orbital nearest the gap wasn't the defect's, the changed state wasn't found on it, or a calculation failed. The mean leaves such sites out."]}], "u_by_charge_in_hse06_ev": {"0": {"mean": 1.63, "standard_deviation": 0.53, "sites": 3}, "−1": {"mean": -0.56, "standard_deviation": 0.25, "sites": 6}}, "states_in_hse06": [{"charge": "+1", "sites_by_where_its_carriers_lie": {"on or beside the defect": 3, "some trapped elsewhere in the film": 3}, "sites_where_it_is_the_lowest_of_the_charges_tried_somewhere_in_the_gap": 6, "sites_by_unpaired_electrons": {"1": 6}, "sites_by_element_with_most_spin": {"O": 6}, "the_guests_spin_and_bonds_are_of": "the 3 of these sites with no carrier elsewhere", "spin_on_the_added_Au_where_the_state_has_unpaired_electrons": {"mean": 0.3, "standard_deviation": 0.05, "sites": 3}, "bonds_of_the_added_Au": {"O": {"mean_number": 5.3, "mean_length_angstrom": 2.1}}, "formation_energy_in_r2scan_ev": {"mean": 8.82, "standard_deviation": 0.44, "sites": 6}}, {"charge": "0", "sites_by_where_its_carriers_lie": {"on or beside the defect": 6}, "sites_where_it_is_the_lowest_of_the_charges_tried_somewhere_in_the_gap": 6, "sites_by_unpaired_electrons": {"0": 6}, "bonds_of_the_added_Au": {"O": {"mean_number": 4.0, "mean_length_angstrom": 2.01}}, "formation_energy_in_r2scan_ev": {"mean": 9.2, "standard_deviation": 0.54, "sites": 6}}, {"charge": "−1", "sites_by_where_its_carriers_lie": {"on or beside the defect": 6}, "sites_where_it_is_the_lowest_of_the_charges_tried_somewhere_in_the_gap": 0, "sites_by_unpaired_electrons": {"1": 6}, "sites_by_element_with_most_spin": {"Au": 6}, "spin_on_the_added_Au_where_the_state_has_unpaired_electrons": {"mean": 0.48, "standard_deviation": 0.03, "sites": 6}, "bonds_of_the_added_Au": {"O": {"mean_number": 3.5, "mean_length_angstrom": 2.14}, "Y": {"mean_number": 0.3, "mean_length_angstrom": 3.5}}, "formation_energy_in_r2scan_ev": {"mean": 11.1, "standard_deviation": 0.53, "sites": 6}}, {"charge": "−2", "sites_by_where_its_carriers_lie": {"on or beside the defect": 6}, "sites_where_it_is_the_lowest_of_the_charges_tried_somewhere_in_the_gap": 6, "sites_by_unpaired_electrons": {"0": 6}, "bonds_of_the_added_Au": {"O": {"mean_number": 2.0, "mean_length_angstrom": 2.02}, "Y": {"mean_number": 0.8, "mean_length_angstrom": 3.23}}, "formation_energy_in_r2scan_ev": {"mean": 12.47, "standard_deviation": 0.43, "sites": 6}}], "film": {"cells": 6, "atoms_in_a_cell": {"O": 63, "Y": 42}, "atoms_of_all_its_cells_by_number_of_bonds_in_r2scan": {"O": {"3": 35, "4": 296, "5": 45, "6": 2}, "Y": {"5": 39, "6": 160, "7": 53}}, "density_in_r2scan_rvv10_g_per_cm3": 5.09, "static_dielectric_constant_in_r2scan": 17.94, "electronic_dielectric_constant_in_r2scan": 3.91, "gap_in_hse06_ev": 5.2, "gap_in_r2scan_ev": 4.19, "cells_found_to_trap_one_hole_stably_with_nothing_added_in_hse06": "6 of 6", "level_of_that_hole_above_valence_edge_in_hse06_ev": {"mean": 0.88, "standard_deviation": 0.12, "sites": 6}, "cells_found_to_trap_one_electron_stably_with_nothing_added_in_hse06": "6 of 6", "level_of_that_electron_above_valence_edge_in_hse06_ev": {"mean": 4.74, "standard_deviation": 0.13, "sites": 6}}, "run_times": ["a batch of r²SCAN relaxations in our DFT code, 143 runs (105 atoms): 16 to 1,026 s each on 16 vCPUs (AMD EPYC).", "a batch of r²SCAN single points in our DFT code, 6 runs (105 atoms): 10 to 14 s each on 16 vCPUs (AMD EPYC).", "a batch of HSE06 relaxations in our DFT code, 37 runs (105 atoms): 95 to 3,816 s each on 16 vCPUs (AMD EPYC, Intel Xeon).", "a batch of HSE06 single points in our DFT code, 12 runs (105 atoms): 34 to 1,249 s each on 16 vCPUs (AMD EPYC)."]}